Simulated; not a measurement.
{"material": "Pd₃In with Ni on 5 of 18 Pd sites and Pb on 2 of 6 In sites", "family": "alloyed compounds of solder joints and wire bonds", "design": {"compound": "Pd3In", "pad_additive": "Ni", "pad_percent": 30, "solder_additive": "Pb", "solder_percent": 40}, "formula": "Pd13Ni5In4Pb2", "started_from": "a structure of the plain compound from a list of calculated crystals, which a learned potential may have relaxed", "space_group_of_that_start": "I4/mmm", "method": "r²SCAN, at 0 K, with the cell and atoms relaxed and without spin–orbit coupling", "check_against_measurements": {"summary": "For plain compounds the change of volume passed its check against diffraction, where differences between two missed by 1.6 percentage points (root mean square, 106 crystals), or 2.1 for those of Fe and Co (19). So did an additive's effect on it in alloys without Fe or Co, missing by 0.8 in 10 series. The heat was compared with calorimetry on 52 crystals, and on 11 additions, whose effects it missed by 3.7 kJ for each mole of atoms, against a bar of 2.5, and the energy above rivals is unchecked.", "properties": {"change of volume": {"bar": "missed, with an error in an additive's effect of 1.01 percentage points in alloys with Fe or Co, the only ones that missed, against a bar of 1 and 1.7 for predicting no change", "least_change_taken_as_resolved": "2.2 percentage points"}, "heat of reaction": {"bar": "missed, with an error in a change of 11 kJ for each mole of atoms, against a bar of 8 and 27 for predicting no change", "least_change_taken_as_resolved": "11.1 kJ/mol of atoms"}}}, "warnings": "The compound is in the lowest of the ordered structures that were tried, which isn't always the one that is known, and it may form only when hot or under pressure. Most measured compounds of Cu, Ni, Fe and Co give out more heat than is calculated, so a positive heat needn't mean that one doesn't form. The rivals are the elements and a list of binary compounds, calculated in the same way, with no solid solutions or ternary compounds. Phonons aren't tested.", "volume_change_on_forming_from_the_solid_elements_percent": -10.6, "heat_of_formation_kJ_per_mole_of_atoms": -27.34, "energy_above_its_rivals_kJ_per_mole_of_atoms": 9.44, "rivals_lowest_mixture_by_shares_of_the_atoms": {"Ni": 0.208, "Pd2In": 0.5, "Pd3Pb": 0.208, "Pd5Pb3": 0.083}, "largest_move_of_an_atom_on_relaxing_angstrom": 0.12, "largest_strain_of_the_cells_shape_percent": 0.6, "passes_the_test_of_stability": false, "test_of_stability": "On relaxing, no atom moves by over 0.6 Å and the cell's shape strains by at most 12%. The crystal also lies at most 5 kJ for each mole of atoms above its rivals, or, if the compound without additives already lies above its own rivals, at most 5 kJ more than that.", "volume_cubic_angstrom_per_atom": 15.421, "density_g_per_cm3": 11.444, "structure_before_relaxing": {"cell_angstrom": [[7.5708, -2.8507, 0.0], [7.5708, 2.8507, 0.0], [-7.5708, 0.0, 8.5521]], "symbols": ["In", "In", "Pd", "Pd", "Pd", "Pd", "Ni", "Ni", "In", "Pb", "Pd", "Pd", "Pd", "Pd", "Ni", "Ni", "In", "Pb", "Pd", "Pd", "Pd", "Pd", "Pd", "Ni"], "fractional_positions": [[0.12451, 0.12451, 0.0], [0.87549, 0.87549, 0.0], [0.66667, 0.16667, 0.83333], [0.83333, 0.33333, 0.16667], [0.58333, 0.08333, 0.16667], [0.41667, 0.91667, 0.83333], [0.37361, 0.37361, 0.0], [0.62639, 0.62639, 0.0], [0.45785, 0.45785, 0.66667], [0.20882, 0.20882, 0.66667], [0.0, 0.5, 0.5], [0.16667, 0.66667, 0.83333], [0.91667, 0.41667, 0.83333], [0.75, 0.25, 0.5], [0.70695, 0.70695, 0.66667], [0.95972, 0.95972, 0.66667], [0.79118, 0.79118, 0.33333], [0.54215, 0.54215, 0.33333], [0.33333, 0.83333, 0.16667], [0.5, 0.0, 0.5], [0.25, 0.75, 0.5], [0.08333, 0.58333, 0.16667], [0.04028, 0.04028, 0.33333], [0.29305, 0.29305, 0.33333]]}, "structure_after_relaxing": {"cell_angstrom": [[7.5323, -2.8598, -0.0008], [7.5323, 2.8598, -0.0008], [-7.5332, -0.0, 8.5918]], "symbols": ["In", "In", "Pd", "Pd", "Pd", "Pd", "Ni", "Ni", "In", "Pb", "Pd", "Pd", "Pd", "Pd", "Ni", "Ni", "In", "Pb", "Pd", "Pd", "Pd", "Pd", "Pd", "Ni"], "fractional_positions": [[0.12144, 0.12144, -0.00733], [0.87649, 0.87649, 0.00271], [0.66723, 0.16447, 0.83459], [0.8348, 0.3383, 0.1624], [0.57311, 0.0789, 0.16164], [0.42065, 0.91716, 0.83511], [0.3767, 0.3767, 0.00431], [0.62373, 0.62373, -0.00318], [0.46362, 0.46362, 0.67711], [0.2065, 0.2065, 0.66357], [0.00641, 0.51179, 0.50248], [0.16447, 0.66723, 0.83459], [0.91716, 0.42065, 0.83511], [0.73971, 0.24765, 0.50295], [0.70722, 0.70722, 0.66639], [0.96035, 0.96035, 0.6713], [0.79187, 0.79187, 0.3298], [0.54247, 0.54247, 0.33464], [0.3383, 0.8348, 0.1624], [0.51179, 0.00641, 0.50248], [0.24765, 0.73971, 0.50295], [0.0789, 0.57311, 0.16164], [0.03984, 0.03984, 0.33087], [0.28958, 0.28958, 0.33149]]}, "additives_sites": "One ordered arrangement, the lowest that the learned potential PET-MAD found on relaxing candidates. It also gave the starting volume.", "moments_from_a_parallel_start_bohr_magnetons": [-0.01, -0.01, 0.04, 0.04, 0.03, 0.03, 0.47, 0.56, -0.01, -0.0, 0.03, 0.04, 0.03, 0.03, 0.43, 0.54, -0.01, -0.0, 0.04, 0.03, 0.03, 0.03, 0.03, 0.67], "run_times": ["search of arrangements with the learned potential PET-MAD (24 atoms): 88 s on 16 vCPUs (Intel Xeon).", "r²SCAN relaxation of the cell (24 atoms): 4,820 s on 16 vCPUs (AMD EPYC).", "r²SCAN relaxation of the cell (24 atoms): 1,790 s on 60 vCPUs (AMD EPYC)."]}